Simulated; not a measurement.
{"formula": "YPd2Ge2", "space_group": "P4/nmm", "property": "optical response and colour of a metal", "method": {"name": "r²SCAN", "program": "dft", "known_error": "In our tests on 21 metals, its reflectance near 633 nm missed the measured one by 4 percentage points in the median, but by 19 to 28 in copper, TiN and AuAl₂, and in an earlier test by 38 in VN."}, "notes": ["The spectrum is that of independent particles, without local fields or spin–orbit coupling. The free electrons' damping isn't calculated, but taken as 0.1 eV. The transitions between bands are smeared by 0.1 eV, and their lifetimes, which would smooth peaks and dips, are left out.", "A reflectance is a flat surface's at normal incidence, and the colour is that of its mirror reflection in daylight. They and ε are means over polarisations. The film is free-standing and has that mean ε, and the sunlight is AM1.5G. The sphere is far smaller than the wavelength, and a value for a range is a mean over photon energy.", "The lowest plasmon is taken as the first energy at which ε₁ rises through zero with an ε₂ under 2, or under 5 if that zero is sharp. The strongest peak of energy loss can lie far higher. Over 8 eV ε₁ often grazes zero, so the plasmon can be many eV wide, and another zero could have counted. Its energy hasn't been tested against measurement."], "values": {"unscreened_plasma_energy_of_free_electrons_eV": 5.1, "least_unscreened_plasma_energy_over_polarisations_eV": 4.09, "polarisation_of_plasmon_and_onset": "across c", "lowest_plasmon_eV": 15.03, "interband_onset_eV": null, "reflectance_percent": {"450 nm": 40, "550 nm": 48, "633 nm": 62, "650 nm": 63}, "permittivity_at_633_nm": {"ε1": -8.0, "ε2": 12}, "interband_ε2": {"0.5 eV": 60, "0.75 eV": 33, "1 eV": 25, "1.25 eV": 24, "1.5 eV": 20, "2 eV": 11, "3 eV": 8.3, "5 eV": 7.2}, "plasmonic_quality_−ε1/ε2_at_633_nm": 0.68, "colour_CIELAB": {"L*": 76, "a*": 7, "b*": 11, "C*": 13}, "sunlight_absorbed_by_an_opaque_piece_percent": 38, "daylight_through_a_10_nm_film_percent": 41, "width_of_hyperbolic_range_eV": 0.0, "absorption_of_a_small_sphere_in_water_um2_per_um3": {"400 to 700 nm": 25, "700 to 1350 nm": 5.8}, "mean_interband_ε2_from_800_to_2500_nm": 30}, "structure": {"origin_choice": 2, "cell": {"a": 4.223, "c": 10.267}, "sites": [["Y", "2c", 0.25, 0.25, 0.2486], ["Pd", "2a", 0.75, 0.25, 0], ["Pd", "2c", 0.25, 0.25, 0.6315], ["Ge", "2b", 0.75, 0.25, 0.5], ["Ge", "2c", 0.25, 0.25, 0.8672]], "relaxed_in": "r²SCAN", "starting_structure": "a calculated one from the Alexandria database"}, "ground_state": {"method": "r²SCAN", "program": "dft", "energy_above_hull_meV_per_atom": 36, "magnetic_order": "none"}, "notes_on_the_results": {"notes": ["The free electrons' plasma energy is 5.10 eV (5.5 across c and 4.1 along c). The plasmon is given for light polarised across c, where the crystal conducts best. That polarisation's ε₁ first rises through zero at 3.05 eV, but with an ε₂ of 8.1 that is too damped to count as a plasmon. The lowest zero that is sharp, or has little loss, is the plasmon at 15.03 eV.", "For light polarised across c, the ε₂ of the transitions between bands is already over 1 at 0.3 eV, the lowest energy that is looked at, so no onset is given. A clear window, in which it stays under 1 just above the plasmon, is looked for only where the plasmon lies under 5 eV.", "At 633 nm, depending on the polarisation, it reflects 61% across c and 65% along c, a contrast of 3 points by the unrounded values.", "The absorption of a small sphere of it in water has no strong, clear peak between 0.5 and 5 eV, but rises to 56 μm² per μm³ by 5 eV. The sphere's plasmon needs ε₁ near −3.5 and a small ε₂.", "From 4.70 eV to 6.46 eV, ε₁ is negative for one polarisation and positive for another, and that is the widest of several such stretches. But to count as hyperbolic it has to be larger in size than ε₂ in both, and no such range is 0.05 eV wide. Within that stretch it comes nearest at 5.16 eV, where ε is 1.5 + 6.5i across c and −1.5 + 7.9i along c.", "The remaining notes are on the crystal's structure and ground state.", "The crystal lies 36 meV per atom above another structure of this formula, one built by analogy with a form of TbPd₂Ge₂, in space group I4/mmm."]}, "run_times": {"this_property": ["r²SCAN single point with independent-particle optics (10 atoms, 300 k-points, 75-point k-mesh for the optics, 162 bands, k·p interpolation between the k-points): 1.9 min on 4 vCPUs (Intel Xeon)."]}}